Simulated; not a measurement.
{"formula": "Na4La3YTe8", "space_group": "R-3m", "property": "relaxed structure and formation energy", "method": {"name": "r²SCAN+rVV10", "program": "dft"}, "notes": ["A learned potential took the relaxation's first steps, and DFT finished it. No distortion of lower symmetry was looked for, except any that an order of spins or orbitals brings, so the crystal may be unstable against one.", "The values with spin–orbit coupling rest on a further run, with no atom moved. All the others leave it out.", "The hull is built from a list of measured and predicted phases of these elements, in the same method. Most of those were relaxed by a learned potential and then loosely by DFT, which in a few left the potential's cell as it was.", "In our tests the cohesive energies of 22 transition metals missed by 0.4 eV per atom on average, and a compound carries its elements' errors in proportion.", "A label such as Na1 counts that element's sites, in the structure's order.", "The formation energy is relative to bcc Na, double hcp La, hcp Y (ferromagnetic in r²SCAN+rVV10, unlike the real metal; the moments lower that metal by about 40 meV per Y atom) and trigonal Te.", "Our list of phases has no other structure of this formula, so none was compared.", "The gap in r²SCAN+rVV10 is typically 20 to 30% too narrow, by our tests.", "With spin–orbit coupling a gap in r²SCAN+rVV10 is usually too narrow, so it needn't be nearer the real one than the gap without."], "caution": "Some of these results are doubtful; see the notes after them.", "values": {"formation_energy_eV_per_atom": -1.623, "energy_above_hull_meV_per_atom": 5, "cohesive_energy_eV_per_atom": 4.22, "band_gap_eV": 1.7, "density_g_per_cm3": 5.03, "volume_Å3_per_atom": 33.4, "magnetic_order": "none", "formation_energy_with_spin_orbit_eV_per_atom": -1.617, "band_gap_with_spin_orbit_eV": 1.44, "dimensions_of_bonding": 3, "is_polar": false, "nearest_neighbours_Å": {"Y–Te": 3.12, "La–Te": 3.21, "Na–Te": 3.22}, "neighbours": {"Na1": "6 Te at 3.32 Å [NaTe₆ octahedron]", "Na2": "6 Te (4 at 3.22 and 2 at 3.23 Å) [NaTe₆ octahedron, angles 87 to 93°]", "La": "6 Te (2 at 3.21 and 4 at 3.22 Å) [LaTe₆ octahedron, angles 86 to 94°]", "Y": "6 Te at 3.12 Å [YTe₆ octahedron]", "Te1": "3 La at 3.21 Å and 3 Na at 3.23 Å", "Te2": "1 Y at 3.12 Å, 2 La at 3.22 Å and 3 Na (2 at 3.22 and 1 at 3.32 Å)"}, "lowest_mixture_of_other_formulas": [{"formula": "NaLaTe2", "space_group": "R-3m", "share_of_atoms": 0.75, "formation_energy_eV_per_atom": -1.645, "structure_is_by_analogy": true}, {"formula": "NaYTe2", "space_group": "R-3m", "share_of_atoms": 0.25, "formation_energy_eV_per_atom": -1.577, "structure_is_by_analogy": true}], "energy_above_that_mixture_meV_per_atom": 5}, "structure": {"cell": {"a": 9.126, "c": 22.226}, "sites": [["Na", "3a", 0, 0, 0], ["Na", "9e", 0.5, 0, 0], ["La", "9d", 0.5, 0, 0.5], ["Y", "3b", 0, 0, 0.5], ["Te", "6c", 0, 0, 0.2492], ["Te", "18h", 0.1616, 0.8384, 0.5806]], "relaxed_in": "r²SCAN+rVV10", "before_relaxation": {"source": "a calculated one from the Alexandria database", "space_group": "R-3m", "cell": {"a": 9.187, "c": 22.589}, "sites": [["Na", "3a", 0, 0, 0], ["Na", "9e", 0.5, 0, 0], ["La", "9d", 0.5, 0, 0.5], ["Y", "3b", 0, 0, 0.5], ["Te", "6c", 0, 0, 0.2476], ["Te", "18h", 0.1618, 0.8382, 0.5792]]}}, "notes_on_the_results": {"notes": ["Through its 6 Te, Na1 shares edges with 6 Na and 6 La, and corners with 6 Y. Through its 6 Te, Na2 shares edges with 6 Na, 4 La and 2 Y, and corners with 6 La. Through its 6 Te, La shares edges with 6 Na, 4 La and 2 Y, and corners with 6 Na. Through its 6 Te, Y shares edges with 6 Na and 6 La, and corners with 6 Na.", "No moments survive from a start with parallel spins.", "Whether the band gap is direct is left open, since the calculated cell is nearly 4 copies of a smaller one, whose bands it folds together."], "on_the_method": {"known_error": "On compounds with a large volume per atom in our tests, it missed measured formation enthalpies by 0.06 eV per atom and volumes by 1.7% on average. Its competing phases and elements may have used any of our builds. Put on one zero, their energies agreed within 0.13 meV per atom in nine of ten, but about one magnetic run in fifty ended in another state."}}, "run_times": {"relaxation_and_ground_state": ["The learned potential PET-MAD, first guess at the structure, which DFT may not use (16 atoms): 11 s on 4 vCPUs (AMD EPYC).", "r²SCAN+rVV10 single point, 3 runs (16 atoms): from 13 s (16 k-points) to 42 s (16 k-points, spin-polarised) on 4 vCPUs (Intel Xeon), summing to 78 s.", "r²SCAN+rVV10 relaxation (16 atoms, 16 k-points, 5 steps): 52 s on 4 vCPUs (Intel Xeon).", "r²SCAN+rVV10 single point with band energies (16 atoms, 16 k-points, bands at 35 k-points): 21 s on 16 vCPUs (Intel Xeon).", "r²SCAN+rVV10 single point with band energies (16 atoms, 16 k-points, bands at 3 k-points): 14 s on 4 vCPUs (Intel Xeon).", "r²SCAN+rVV10+SOC single point with band energies, 2 runs (16 atoms, 16 k-points): 10 s (with a search for the band edges over many further k-points) and 17 s (bands at 7 k-points) on 16 vCPUs (Intel Xeon).", "Together these used 23 vCPU-minutes."]}}